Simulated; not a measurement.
{"formula": "Sr2Mg15Zn2", "space_group": "R-3m", "property": "orbital make-up of the electronic states", "method": {"name": "r²SCAN, with Löwdin's projections of the states", "program": "our DFT code", "known_error": "In our tests on 61 crystals, our DFT code and VASP agreed within 0.05 eV on a centre and 1 point on a share nine times in ten, but another choice of orbitals often changes a share by 10 to 60% of itself, and typically moves a centre by 0.1 eV, or by 0.3 for an early metal's d and 0.7 for a metal's p."}, "notes": ["Our DFT code projects the states on free atoms' orbitals, made orthogonal by Löwdin's method, and our own script averages over energy, so counts and shares are approximate.", "A shell's centre is the mean energy of the middle 80% of its filled states, over all its element's atoms, and its marks are the means around their 10% and 90% points. Its count includes its share of the bonds, so a formally empty shell has one too.", "In our tests against measurement (in arXiv:1505.05245 and arXiv:2007.11150), r²SCAN put the d states of Zn and Cd 1.6 to 3.2 eV too high.", "Energies are from the Fermi level, and states are counted down to −17 eV. A shell may have gaps between its marks, so its centre is a mean and needn't be a level. Weight in a distant band can pull a mark far out, and the centre too.", "Densities of states are of both spins, and are converged to about 5%, except beside narrow peaks and in dips. Those at the Fermi level are averaged over about 0.1 eV, so beside a steep edge they take in its tail.", "The empty d shell of Sr is projected on for the shares, and not for the counts.", "The d shell of Sr is wide enough to take in part of the neighbours' states, so its weight at the Fermi level can be too high."], "caution": "Some of these results are doubtful; see the notes after them.", "values": {"filled_shells": {"Zn 3d": {"electrons_per_atom": 10.0, "centre_eV": -7.11, "lower_mark_eV": -7.3, "upper_mark_eV": -7.0}}, "states_at_the_fermi_level_per_eV_per_atom": 0.45, "mean_states_per_eV_per_atom_in_ranges_from_the_fermi_level": {"−1.5 to 0 eV": 0.46, "−0.3 to 0 eV": 0.48, "0 to 0.3 eV": 0.43, "0 to 1.5 eV": 0.38}, "shares_at_the_fermi_level_percent": {"Sr 4d": 27, "the rest": 72}, "states_at_the_fermi_level_per_eV_per_atom_of_its_element": {"Sr 4d": 1.16, "Zn 3d": 0.003}}, "structure": {"cell": {"a": 10.331, "c": 15.215}, "sites": [["Sr", "6c", 0, 0, 0.3314], ["Mg", "9d", 0.5, 0, 0.5], ["Mg", "18f", 0.2915, 0, 0], ["Mg", "18h", 0.1658, 0.8342, 0.1797], ["Zn", "6c", 0, 0, 0.0905]], "relaxed_in": "r²SCAN", "starting_structure": "a calculated one from the Alexandria database"}, "ground_state": {"method": "r²SCAN", "program": "our DFT code", "energy_above_hull_meV_per_atom": 61, "magnetic_order": "none"}, "notes_on_the_results": {"notes": ["Within 1.5 eV of the Fermi level the density of states, per eV and atom and averaged over about 0.1 eV, is highest (0.59) at the upper end of that range. Within 1.5 eV of the Fermi level it is lowest (0.28) at +0.40 eV.", "The rest of the states lies in shells that aren't named, such as most elements' outer s, or in no orbital, as between the atoms. At the Fermi level it is so large that the named shells are a poor description. Most metals' empty p shells aren't projected on, so their neighbours' counts and shares take in part of that weight."]}, "run_times": {"this_property": ["Our DFT code, r²SCAN single point with density of states, 2 runs (19 atoms, 5×5×5 k-mesh, 9×9×9 k-mesh for the density of states): 38 to 47 s each on 16 vCPUs (Intel Xeon).", "Of these, the runs added for the analysis of the shells (methods run: r²SCAN) used 10 vCPU-minutes.", "Of these, the runs added for the analysis of the Fermi level (methods run: r²SCAN) used 13 vCPU-minutes.", "A calculation may also rest on runs that weren't added for it."]}}